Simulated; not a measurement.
{"formula": "KLiSeF6", "space_group": "P312", "property": "refractive index and optical absorption", "method": {"name": "r²SCAN by independent particles, moved to HSE06's gap, without excitons, local fields, phonons or spin–orbit coupling", "program": "dft", "known_error": "In our tests on 54 crystals with direct gaps over 1.2 eV, it missed the refractive index measured below the gap by 3% on average, while Abbe numbers were about a quarter too high, and absorption near the edge was often only half the measured."}, "notes": ["The onsets rest on HSE06's gap, which is too narrow in such halides, and leave out excitons, which lower a real edge and so take back part of that error. In our tests on five, that gap lay from 1.5 eV under the measured edge of absorption to 0.3 above it.", "The remaining notes are on the crystal's structure and ground state.", "The gap of a halide in r²SCAN is typically 25 to 35% too narrow, by our tests."], "values": {"refractive_index_at_long_wavelengths": 1.57, "electronic_permittivity": 2.47, "refractive_index_at_589_nm": 1.6, "refractive_index_at_589_nm_by_polarisation": {"across c": 1.6, "along c": 1.59}, "birefringence_at_long_wavelengths": 0.011, "birefringence_at_589_nm": 0.011, "abbe_number": 31, "onset_of_direct_absorption_at_1_per_μm_eV": 5.81, "onset_above_band_gap_eV": 0.14, "onset_of_direct_absorption_at_10_per_μm_eV": 5.93, "direct_absorption_at_589_nm_per_μm": 0, "efficiency_of_an_ideal_solar_cell_0.5_μm_thick_by_direct_absorption_percent": 0.0}, "structure": {"cell": {"a": 5.268, "c": 5.76}, "sites": [["K", "1a", 0, 0, 0], ["Li", "1d", "1/3", "2/3", 0.5], ["Se", "1f", "2/3", "1/3", 0.5], ["F", "6l", 0.3797, 0.0125, 0.6906]], "relaxed_in": "r²SCAN", "starting_structure": "a calculated one from the Alexandria database"}, "ground_state": {"method": "r²SCAN", "program": "dft", "energy_above_hull_meV_per_atom": 90, "magnetic_order": "none"}, "notes_on_the_results": {"notes": ["Every transition is moved up by 0.98 eV, which makes the least direct gap 5.81 eV, as in HSE06. The band gap in HSE06 is 5.68 eV, and without phonons nothing is absorbed between the two.", "The transition across r²SCAN's least direct gap, at A, is allowed: its Kane energy 2|p|²/m is 1.32 eV, as a mean over polarisations (0.00 across c and 4.0 along c).", "Some polarisation reaches 1 per μm at 5.81 eV, and at 5.94 eV all of them do, a spread of 0.12 eV. By axis, it is first reached at 5.94 eV across c and 5.81 eV along c.", "Up to 13 eV, the mean ε₂, smoothed by 0.1 eV, has peaks of 8.1 at 6.2 eV, 2.2 at 8.7 eV, 7.6 at 9.9 eV and 0.49 at 12.6 eV."]}, "run_times": {"this_property": ["HSE06 single point with band energies (9 atoms, 4×4×4 k-mesh, bands at 2 k-points): 17 s on 16 vCPUs (Intel Xeon).", "r²SCAN single point with independent-particle optics (9 atoms, 150 k-points, 75-point k-mesh for the optics, 65 bands, k·p interpolation between the k-points): 25 s on 4 vCPUs (Intel Xeon).", "r²SCAN single point with independent-particle optics (9 atoms, 150 k-points, 1 k-point for the optics, 19 empty bands): 14 s on 4 vCPUs (Intel Xeon).", "Together these used 7.1 vCPU-minutes."]}}